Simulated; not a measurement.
{"formula": "Gd2(CN2)NBr", "space_group": "Cmmm", "property": "refractive index and optical absorption", "method": {"name": "r²SCAN by independent particles, moved to HSE06's gap, without excitons, local fields, phonons or spin–orbit coupling", "program": "dft", "known_error": "We have no test on magnets, and in our tests on 54 other crystals with direct gaps over 1.2 eV, it missed the refractive index measured below the gap by 3% on average."}, "notes": ["The onsets share the error of HSE06's gap. In our tests on 150 semiconductors to which it gave 1 to 4 eV, HSE06 missed the measured gap by 0.3 eV on average, and was up to about 1 eV too narrow in ionic ones.", "The remaining notes are on the crystal's structure and ground state.", "The gap in r²SCAN is typically 20 to 30% too narrow, by our tests.", "r²SCAN can choose the wrong magnetic order, or give one to a crystal that really has none."], "caution": "The crystal's structure or ground state is in some doubt; see the notes after the results.", "values": {"refractive_index_at_long_wavelengths": 2.24, "electronic_permittivity": 5.02, "refractive_index_at_589_nm": 2.33, "refractive_index_at_589_nm_by_polarisation": {"along a": 2.31, "along b": 2.41, "along c": 2.26}, "birefringence_at_long_wavelengths": 0.135, "birefringence_at_589_nm": 0.146, "abbe_number": 19, "onset_of_direct_absorption_at_1_per_μm_eV": 3.51, "onset_above_band_gap_eV": 0.75, "onset_of_direct_absorption_at_10_per_μm_eV": 4.24, "direct_absorption_at_589_nm_per_μm": 0, "efficiency_of_an_ideal_solar_cell_0.5_μm_thick_by_direct_absorption_percent": 1.5}, "structure": {"cell": {"a": 9.314, "b": 13.211, "c": 3.777}, "sites": [["Gd", "4g", 0.2187, 0, 0], ["Gd", "4j", 0, 0.3668, 0.5], ["C", "4e", 0.25, 0.25, 0], ["N", "4h", 0.3463, 0, 0.5], ["N", "8p", 0.1705, 0.324, 0], ["Br", "4j", 0, 0.1267, 0.5]], "relaxed_in": "r²SCAN", "starting_structure": "a calculated one, made by putting other elements into a structure from the Materials Project or the Crystallography Open Database and relaxing it with the learned potential PET-OMat"}, "ground_state": {"method": "r²SCAN", "program": "dft", "energy_above_hull_meV_per_atom": 0, "magnetic_order": "antiferromagnetic", "kind_of_order_is_decided_in_this_method": false}, "notes_on_the_results": {"notes": ["Every transition is moved up by 0.67 eV, which makes the least direct gap 2.76 eV, as in HSE06. That is also its band gap.", "The transition across r²SCAN's least direct gap is weak: its Kane energy 2|p|²/m is 0.02 eV, as a mean over polarisations (0.00 along a, 0.00 along b and 0.05 along c). The first transition at that point whose mean Kane energy is 1 eV or more lies 0.74 eV higher.", "Direct absorption that is under 1 per μm, but can still matter in a thick piece, begins at the least direct gap of 2.76 eV.", "Some polarisation reaches 1 per μm at 3.49 eV, and at 3.73 eV all of them do, a spread of 0.24 eV. By axis, it is first reached at 3.73 eV along a, 3.49 eV along b and 3.51 eV along c.", "Up to 10 eV, the mean ε₂, smoothed by 0.1 eV, has peaks of 4.3 at 4.9 eV, 6.2 at 7.5 eV and 5.9 at 8.7 eV.", "Sunlight (AM1.5G) offers 3.5 mA/cm² above the band gap of 2.76 eV, of which a film 500 nm thick on a mirror, with no reflection at its front, absorbs 0.7. With only the radiative loss of a perfect absorber with that gap, a film's efficiency would be 1.5%.", "In a magnet one shift for all transitions is crude, and those within an ion's own shell, which colour many such crystals, are missing. Local fields, which are strong in a molecule or a molecular ion, would lower the index most along its bonds, and can halve the birefringence. r²SCAN misplaces the f levels of Gd, so the transitions from or to them are unreliable.", "The remaining notes are on the crystal's structure and ground state.", "The magnetic order is undecided, since the lowest states are too close to rank with confidence."]}, "run_times": {"this_property": ["HSE06 single point with band energies (28 atoms, 16 k-points, bands at 3 k-points, spin-polarised): 50 s on 16 vCPUs (AMD EPYC).", "r²SCAN single point with independent-particle optics (28 atoms, 96 k-points, 48-point k-mesh for the optics, 314 bands, k·p interpolation between the k-points, spin-polarised): 13 min on 4 vCPUs (Intel Xeon 6975P-C).", "r²SCAN single point with independent-particle optics (28 atoms, 96 k-points, 1 k-point for the optics, 138 empty bands, spin-polarised): 7.3 min on 4 vCPUs (Intel Xeon 6975P-C).", "Together these used 95 vCPU-minutes."]}}